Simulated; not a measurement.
{"formula": "C18H12CoN2S2", "space_group": "P2_1/c", "property": "Bader charges", "method": {"name": "r²SCAN+rVV10, with Bader's analysis of the density", "program": "our DFT code", "known_error": "In our tests on over 100 crystals, our DFT code's and VASP's mean charges of an element differed by 0.01 e in the median, and by about 0.3 e at most, in perchlorates, where our DFT code's match a calculation with all the electrons."}, "notes": ["Sites are numbered by element in the order of the structure's list, and are given only where an element's atoms differ by 0.05 e or more.", "A Bader charge is not an oxidation state: in a salt it's usually smaller, and in an alloy it also counts how the atoms share the space.", "Our own script averages the atoms' charges, and gives any maximum of the density on a bond between two like atoms of a non-metal or metalloid to those atoms.", "The remaining notes are on the crystal's structure and ground state.", "Without a U, the gap in r²SCAN+rVV10 of a compound with moments on an open d shell can be several times too narrow.", "r²SCAN+rVV10 can choose the wrong magnetic order, or give one to a crystal that really has none."], "caution": "The crystal's structure or ground state is in some doubt; see the notes after the results.", "values": {"mean_charges_e": {"N": -1.33, "H": 0.06, "Co": 1.1, "C": 0.08, "S": -0.34}, "charges_of_unlike_sites_e": {"H1": 0.1, "H2": 0.08, "H3": 0.05, "H4": 0.04, "H5": 0.05, "H6": 0.04, "C1": -0.03, "C2": 0.55, "C3": -0.03, "C4": 0.01, "C5": 0.49, "C6": -0.03, "C7": -0.16, "C8": -0.02, "C9": -0.04}, "mean_basin_volumes_Å3": {"N": 11.7, "H": 6.5, "Co": 10.4, "C": 10.0, "S": 24.1}}, "structure": {"cell": {"a": 3.639, "b": 14.725, "c": 12.741, "beta": 92.43}, "sites": [["N", "4e", 0.0698, 0.1159, 0.0917], ["H", "4e", 0.0153, 0.1871, 0.7931], ["H", "4e", 0.1998, 0.6995, 0.514], ["H", "4e", 0.2253, 0.6685, 0.8919], ["H", "4e", 0.3257, 0.2132, 0.4279], ["H", "4e", 0.2945, 0.0505, 0.6629], ["H", "4e", 0.364, 0.5671, 0.0274], ["Co", "2a", 0, 0, 0], ["C", "4e", 0.0343, 0.2418, 0.7365], ["C", "4e", 0.081, 0.6951, 0.4346], ["C", "4e", 0.0975, 0.7313, 0.8654], ["C", "4e", 0.2019, 0.1755, 0.2671], ["C", "4e", 0.2255, 0.1058, 0.1903], ["C", "4e", 0.3487, 0.16, 0.3698], ["C", "4e", 0.4161, 0.0234, 0.2156], ["C", "4e", 0.4437, 0.5115, 0.1825], ["C", "4e", 0.4812, 0.579, 0.1058], ["S", "4e", 0.4816, 0.5559, 0.6162]], "relaxed_in": "r²SCAN+rVV10", "starting_structure": "a measured one from the Crystallography Open Database"}, "ground_state": {"method": "r²SCAN+rVV10", "program": "our DFT code", "energy_above_hull_meV_per_atom": 190, "magnetic_order": "antiferromagnetic"}, "notes_on_the_results": {"notes": ["The remaining notes are on the crystal's structure and ground state.", "Started from a learned potential's guess instead, DFT relaxes the crystal into another form, with space group P2_1/c and 9.58 Å³ per atom, which is 7 meV per atom lower, and which the energy above the hull doesn't count."]}, "run_times": {"this_property": ["Our DFT code, r²SCAN+rVV10 single point with Bader charges (140 atoms, 36 k-points, spin-polarised): 6.2 min on 16 vCPUs (AMD EPYC)."]}}